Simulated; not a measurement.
{"formula": "ErCo2B2", "space_group": "I4/mmm", "property": "surface energy and work function", "of": {"face": "(1 0 1)", "termination": "half a plane of Er, with Co at 0.82 Å beneath it as cut"}, "method": {"name": "r²SCAN on a slab", "program": "our DFT code", "known_error": "In our r²SCAN tests, work functions were 0.2 eV too low on average and up to 0.7 (37 faces of 16 crystals), and five elements' mean surface energies within 21% of measurement; compounds' are untested."}, "notes": ["The slab has no spin, so any moment that Co would take up at the face is left out.", "The surface stress is rough: in our test on one face of a metal, it went from 0.8 to 1.9 N/m with the mesh and the thickness.", "The cut leaves half of one plane on each side, and a face that ends in a whole plane can have very different values.", "The slab is bare and stoichiometric. A learned potential (PET-OMat) chose its cut and starting positions, from which r²SCAN relaxed it. A reconstruction may have been missed, and no other thickness was tried.", "The remaining notes are on the crystal's structure and ground state.", "Er is calculated as trivalent, with its 4f electrons held in the core, so their moment and levels are left out. Its PAW file is pslibrary's, regenerated with an added f projector that was set by agreement with VASP."], "caution": "Some of these results are doubtful; see the notes after them.", "structure": {"cell": {"a": 3.518, "c": 9.193}, "sites": [["Er", "2a", 0, 0, 0], ["Co", "4d", 0, 0.5, 0.25], ["B", "4e", 0, 0, 0.3501]], "relaxed_in": "r²SCAN", "starting_structure": "a calculated one from the Materials Project", "slab": {"atoms": 50, "thickness_A": 16.4, "surface_cell": {"a": 3.52, "b": 9.84, "gamma": 90.0}}}, "values": {"surface_energy_J_per_m2": 3.01, "work_function_eV": 3.46, "tensile_surface_stress_averaged_over_directions_N_per_m": 1.0, "outer_atoms_move_out_from_slab_middle_A": {"Er": -0.17}}, "ground_state": {"method": "r²SCAN", "program": "our DFT code", "energy_above_hull_meV_per_atom": 0, "magnetic_order_without_4f_moments": "none"}, "notes_on_the_results": {"notes": ["Those differ slightly, which adds to the error of any difference between the runs, and can by itself fail a check.", "The cut breaks 23.1 Er–B (2.84 Å), 23.1 Er–Co (2.89 Å), 11.6 Co–B (1.98 Å), 11.6 Co–Co (2.49 Å) and 5.8 Er–Er (3.52 Å) bonds per nm², for the two new faces together.", "Another cut of this face gives 2.78 J/m².", "The remaining notes are on the crystal's structure and ground state.", "Learned potentials relaxed some other structures of this formula and put them higher, and DFT didn't calculate them, so one may still be lower."]}, "run_times": {"this_property": ["The learned potential PET-OMat, first guess at the structure, which DFT may not use (5 atoms): 8 s on 4 vCPUs (AMD EPYC).", "The learned potential PET-OMat, screening and relaxations of candidate slabs, 3 runs (at most 112 atoms): from 44 s (1 face) to 3.7 min (12 faces) on 16 vCPUs (AMD EPYC), summing to 5.7 min.", "Our DFT code, r²SCAN relaxation in a fixed cell, 5 runs (cell with vacuum): from 21 s (15 atoms, 121 k-points, 5 steps) to 73 s (50 atoms, 44 k-points, 5 steps) on 16 vCPUs (AMD EPYC), summing to 4.1 min.", "Our DFT code, r²SCAN single point, 4 runs: from 33 s (5 atoms, 3,840 k-points) to 48 s (5 atoms, 3,712 k-points) on 4 vCPUs (AMD EPYC), summing to 2.8 min.", "Our DFT code, r²SCAN single point, 5 runs: from 17 s (10 atoms, 1,815 k-points) to 79 s (50 atoms, 96 k-points, cell with vacuum) on 16 vCPUs (AMD EPYC), summing to 3.6 min.", "Our DFT code, r²SCAN single point (30 atoms, 121 k-points, cell with vacuum): 81 s on 16 vCPUs (AMD EPYC).", "Together these used 4.1 vCPU-hours.", "These runs were for 5 cuts of its faces together."]}}